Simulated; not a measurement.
{"series": "Selective deposition: Ru(tmm)(CO)₃ [tricarbonyl(trimethylenemethane)ruthenium], after each inhibitor, on two surfaces. The first is bare Ru(0001), and the second is β-Si₃N₄(0001) with 6.0 OH and 6.0 NH per nm²", "what_changes": "the inhibitor", "about": "These values are gathered from the members' own records, and the series may have further members that aren't given here. A pair of members is compared in the methods that have both. The methods disagree on it if two put it in opposite orders, each by more than any stated margin, and it's otherwise too close to tell if one is within that margin. Signs are counted likewise. A percentage is null where the mean size is within the margin. Agreement between methods doesn't show that they're right.", "quantities": [{"quantity": "the inhibitor's binding energy on the first clean surface less that on the second, in eV, which is negative where the first binds it more strongly", "methods_and_checks": ["Plane-wave PAW DFT, on periodic slabs. Learned potentials quenched any glass and proposed the poses and paths, and r²SCAN+rVV10 refined the lowest, so it gives the structures, bond lengths and charges. The other functionals' energies are single points on those structures, with hybrids only where the slab has a gap. A lower pose or path may exist, and only a few sorts of first reaction were searched. This method's transition states missed our check against measurements: r²SCAN+rVV10 put 18 of 19, mostly of small molecules on silicon and metals, lower against the gas than experiments do, and was off by 0.38 eV on average (76% of their mean size, or 3.7 decades in a rate at 250 °C), and rev-vdW-DF2 by 0.30 eV (59%). A second check judged r²SCAN+rVV10's mean errors by pass marks that we fixed beforehand. Its measurements are mostly of small molecules, and its desorptions mostly of weakly bound ones, near 200 K. The 55 free-energy barriers to desorption from metals were 22% off, mostly too high, which passes, but is no better than guessing one value for all (rev-vdW-DF2 was 30% off, mostly too low, and misses). Without Au and Ag r²SCAN+rVV10's error is 32%, which would miss. The 31 on bare oxides and graphite were 18% off, which passes (rev-vdW-DF2 was 29% off, and misses). The 20 prefactors of desorption were 1.5 decades off, mostly too high, which only just passes, but is no better than guessing one value for all. The 16 free-energy barriers to a first reaction on metals were 26% off, mostly too low, which misses (rev-vdW-DF2 was 26% off, mostly too low, and misses). The 14 free-energy barriers to a layer's decomposition on metals were 51% off, mostly too high, which misses, and is no better than guessing one value for all (rev-vdW-DF2 was 50% off, and misses). The worst was four times too high, in a perfect layer that left its fragments no free site, and 3 more layers gave no value. The 10 chances that a precursor reacts at a collision were 4.2 decades off, too high in 8, which misses, and is no better than guessing one value for all (rev-vdW-DF2 was 4.0 decades off, too high in 8, and misses). About half of those references are our estimates from the dose that saturates a face, whereas the calculation is for its best site. The 12 chances that H₂ or CH₄ reacts at a collision with a metal were 1.6 decades off, too high in 12, which passes (rev-vdW-DF2 was 1.0 decades off, too high in 10, and passes). The 43 full layers' densities were 27% off, which misses. On metals the outcome was right for 42 of 43 molecules that react on heating, and 18 of 27 that leave whole, which misses. Another 5 of its slowest cases hadn't ended. No rate was checked for a precursor of Mo, Ru or Hf, on a native oxide, or for any precursor on a layer. These are calculated steps on ideal slabs, and no forecast of whether or where a film grows, even where the methods agree. A rule that we built on such steps called 22 of 50 published cases of selective deposition rightly (44%), where always saying “no selectivity” gets 25."], "members": [{"member": "AcOH [acetic acid]", "r²SCAN+rVV10": -0.28, "rev-vdW-DF2": -0.19, "optB88-vdW": -0.12}, {"member": "BuSH [butanethiol]", "r²SCAN+rVV10": -1.46, "rev-vdW-DF2": -1.23, "optB88-vdW": -1.0}, {"member": "EtOH [ethanol]", "r²SCAN+rVV10": -0.22, "rev-vdW-DF2": -0.09, "optB88-vdW": -0.02}, {"member": "Si(nPr)(OMe)₃ [trimethoxy(propyl)silane]", "r²SCAN+rVV10": -0.8, "rev-vdW-DF2": -0.49, "optB88-vdW": -0.35}, {"member": "SiMe₂(NMe₂)₂ [bis(dimethylamino)dimethylsilane]", "r²SCAN+rVV10": -1.09, "rev-vdW-DF2": -0.71, "optB88-vdW": -0.52}, {"member": "SiMe₃(NMe₂) [(dimethylamino)trimethylsilane]", "r²SCAN+rVV10": -0.51, "rev-vdW-DF2": -0.19, "optB88-vdW": -0.06}, {"member": "aniline", "r²SCAN+rVV10": -2.7, "rev-vdW-DF2": -2.33, "optB88-vdW": -1.89}, {"member": "butanal", "r²SCAN+rVV10": -0.89, "rev-vdW-DF2": -0.66, "optB88-vdW": -0.44}, {"member": "hexyne [3-hexyne]", "r²SCAN+rVV10": -2.92, "rev-vdW-DF2": -2.64, "optB88-vdW": -2.29}]}]}